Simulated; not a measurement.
{"formula": "Bi2O2(SO3)", "space_group": "P1", "property": "elastic stiffness", "method": {"name": "r²SCAN, from the stresses under strains of about 1% with the atoms relaxed, at 0 K", "program": "dft", "known_error": "In our tests of r²SCAN on semiconductors and insulators without moments, the bulk modulus was typically 6% from the measured one (167 crystals), and the shear modulus 4%, mostly too high (57)."}, "notes": ["The constants are the independent ones, in Voigt's notation, with x along a and y in the plane of a and b.", "The first three moduli are a polycrystal's, as Hill's means of Reuss's and Voigt's bounds, and they give the sound speeds and the Debye temperature. The hydrostatic bulk modulus is a single crystal's, in the limit of zero pressure. The minimum conductivity is Cahill's estimate of what vibrations alone would carry in the same solid fully disordered, at high temperature, and isn't the crystal's.", "An elastically stable crystal can still have unstable vibrations.", "The values leave out spin–orbit coupling.", "The remaining notes are on the crystal's structure and ground state.", "With spin–orbit coupling a gap in r²SCAN is usually too narrow, so it needn't be nearer the real one than the gap without."], "structure": {"cell": {"a": 4.154, "b": 4.244, "c": 6.966, "alpha": 105.49, "beta": 99.94, "gamma": 91.96}, "sites": [["Bi", "1a", 0, 0, 0], ["Bi", "1a", 0.4468, 0.3031, 0.6461], ["S", "1a", 0.7728, 0.5713, 0.3531], ["O", "1a", 0.1379, 0.5208, 0.3791], ["O", "1a", 0.5254, 0.8237, 0.8094], ["O", "1a", 0.644, 0.3762, 0.128], ["O", "1a", 0.7464, 0.9236, 0.355], ["O", "1a", 1.0029, 0.3303, 0.8113]], "relaxed_in": "r²SCAN", "starting_structure": "a calculated one from the Alexandria database"}, "values": {"bulk_modulus_GPa": 49.4, "shear_modulus_GPa": 32.3, "young_modulus_GPa": 79.5, "poisson_ratio": 0.23, "elastically_stable": true, "elastic_constants_GPa": {"C11": 108, "C12": 26.6, "C13": 26.7, "C22": 83.7, "C23": 38.0, "C33": 87.5, "C44": 35.3, "C55": 38.8, "C66": 34.6, "C14": -9.5, "C15": -13.1, "C16": 8.9, "C24": -1.9, "C25": -8.5, "C26": 4.7, "C34": 10.5, "C35": -10.7, "C36": 1.4, "C45": -9.4, "C46": -2.7, "C56": -2.4}, "density_g_per_cm3": 7.58, "hydrostatic_bulk_modulus_GPa": 47.6, "bulk_modulus_bounds_GPa": [47.6, 51.3], "shear_modulus_bounds_GPa": [30.3, 34.3], "universal_anisotropy_index": 0.74, "bulk_over_shear_modulus": 1.53, "young_moduli_along_x_y_z_GPa": [87.6, 63.7, 63.3], "linear_compressibilities_along_x_y_z_per_TPa": [6.86, 7.55, 6.63], "longitudinal_sound_speed_km_per_s": 3.49, "transverse_sound_speed_km_per_s": 2.06, "mean_sound_speed_km_per_s": 2.29, "debye_temperature_K": 279, "minimum_lattice_thermal_conductivity_W_per_m_K": 0.71}, "ground_state": {"method": "r²SCAN", "program": "dft", "energy_above_hull_meV_per_atom": 102, "magnetic_order": "none"}, "notes_on_the_results": {"notes": ["The remaining notes are on the crystal's structure and ground state.", "Without spin–orbit coupling, a wide gap in r²SCAN of an oxide of Bi is typically within about 10% of the measured edge of absorption."]}, "run_times": {"this_property": ["r²SCAN relaxation in a fixed cell for the elastic constants, 10 runs (8 atoms, 189 k-points): from 17 s (1 step) to 99 s (9 steps) on 4 vCPUs, summing to 9.0 min.", "r²SCAN relaxation in a fixed cell for the elastic constants, 3 runs (8 atoms, 189 k-points): from 15 s to 50 s (both of those: 8 steps) on 16 vCPUs (AMD EPYC), summing to 97 s.", "Together these used 62 vCPU-minutes."]}}